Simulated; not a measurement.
{"formula": "Cr4Zr3NbF24", "space_group": "Pm", "property": "band gap and magnetic moments under pressure", "method": {"name": "r²SCAN+U (U = 1 eV on Cr), from cells of slightly less and more volume with the shape and atoms relaxed, at 0 K", "program": "dft", "known_error": "In our tests of r²SCAN on nine mostly stiff crystals without moments, the gap's dE/d ln V was on average 1.0 eV from the measured one and its dE/dP 7 meV per GPa, though a soft crystal's error per GPa can be many times that, and those tests say nothing of a magnet's slopes."}, "notes": ["The remaining notes are on the crystal's structure and ground state.", "r²SCAN+U can choose the wrong magnetic order, or give one to a crystal that really has none."], "caution": "Some of these results are doubtful; see the notes after them.", "values": {"gap_slope_with_pressure_meV_per_GPa": null, "gap_slope_with_log_volume_eV": null, "least_direct_gap_slope_with_log_volume_eV": null, "log_moment_slope_with_log_volume": null, "hydrostatic_bulk_modulus_GPa": null}, "structure": {"cell": {"a": 5.832, "b": 8.054, "c": 11.635, "beta": 90.07}, "sites": [["Cr", "1a", 0, 0, 0], ["Cr", "1a", 0.0078, 0, 0.4993], ["Cr", "1b", 0.4998, 0.5, 0.2488], ["Cr", "1b", 0.5097, 0.5, 0.7526], ["Zr", "1a", 0.4786, 0, 0.2453], ["Zr", "1a", 0.5298, 0, 0.7526], ["Zr", "1b", 0.0296, 0.5, 0.4993], ["Nb", "1b", 0.9793, 0.5, 0.0044], ["F", "1a", 0.1925, 0, 0.1423], ["F", "1a", 0.2543, 0, 0.3805], ["F", "1a", 0.2715, 0, 0.6438], ["F", "1a", 0.3316, 0, 0.8894], ["F", "1a", 0.7396, 0, 0.3531], ["F", "1a", 0.6697, 0, 0.1067], ["F", "1a", 0.7574, 0, 0.6175], ["F", "1a", 0.8137, 0, 0.856], ["F", "1b", 0.1581, 0.5, 0.1429], ["F", "1b", 0.2053, 0.5, 0.8837], ["F", "1b", 0.3016, 0.5, 0.3882], ["F", "1b", 0.2715, 0.5, 0.6278], ["F", "1b", 0.7025, 0.5, 0.1112], ["F", "1b", 0.7437, 0.5, 0.8775], ["F", "1b", 0.8162, 0.5, 0.3676], ["F", "1b", 0.7839, 0.5, 0.6149], ["F", "2c", 0.0245, 0.2487, 0.5003], ["F", "2c", 0.4812, 0.2521, 0.2466], ["F", "2c", 0.5246, 0.252, 0.7514], ["F", "2c", 0.9824, 0.2489, 0.0026]], "relaxed_in": "r²SCAN+U (U = 1 eV on Cr)", "starting_structure": "a calculated one from the Materials Project"}, "ground_state": {"method": "r²SCAN+U", "program": "dft", "energy_above_hull_meV_per_atom": 43, "band_gap_eV": 0.91, "magnetic_order": "antiferromagnetic"}, "notes_on_the_results": {"notes": ["Under pressure the structure rearranges, with atoms moving by up to 0.24 Å, so the numbers that follow may be far off, and don't count as results. With 2% less and more volume (steps of 0.02 in ln V), and the shape and atoms relaxed, in the same magnetic order, the pressure changes by +0.44 and −0.70 GPa, which is a bulk modulus of 28.5 GPa. Each 1% of volume changes a by 0.58%, b by 0.09% and c by 0.33%, and the angles too. The r²SCAN+U gap changes by −12 meV when squeezed and by −10 meV when stretched. Those make no single slope. The squeezed side alone gives a dE/d ln V of 0.60 eV and the stretched side −0.48, and neither counts as a result. The least direct gap is given no slope, since the cell folds the bands of a smaller one. The integral of the spin density's size, which is 0.53 μB per atom, changes by −0.05% when squeezed and by +0.10% when stretched, so d ln m/d ln V is 0.04.", "Its elastic constants didn't settle whether the structure is mechanically stable, and these results are for it with its symmetry kept.", "The remaining notes are on the crystal's structure and ground state.", "The lowest calculated mixture of competing phases rests on the fitted energy of Cr, with which that metal's compounds are usually off by 0.1 eV for each of its atoms, and seldom by over 0.3. Alloys and other metal-rich compounds of Cr are left out in r²SCAN+U, and one of them might lower the mixture.", "The crystal has moments on Nb, which has no U, and in our tests on such compounds the gap in r²SCAN+U was typically a third of HSE06's."]}, "run_times": {"this_property": ["r²SCAN+U relaxation in a fixed cell, 9 runs (64 atoms, 48 k-points, spin-polarised): from 8.5 min to 16 min (both of those: 6 steps) on 16 vCPUs (AMD EPYC), summing to 1.8 h.", "r²SCAN+U single point with band energies, 3 runs (64 atoms, 48 k-points, bands at 11 k-points, spin-polarised): 1.8 to 2.7 min each on 16 vCPUs (AMD EPYC), summing to 7.2 min.", "Together these used 31 vCPU-hours."]}}